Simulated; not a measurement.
{"formula": "Tl2UI4F2", "space_group": "C2/m", "property": "effective masses", "method": {"name": "r²SCAN+U without spin–orbit coupling or phonons, as the bare bands' conductivity masses, averaged over each edge's carriers at 300 K", "program": "The DFT code and BoltzTraP2 26.3.1", "known_error": "We have no test on magnets or on bands as narrow as its electrons', whose masses depend strongly on the functional and the U, and whose real carriers often hop as small polarons."}, "notes": ["A carrier's mass is the harmonic mean over directions.", "The distance to the next band is the least at one k-point, among the states within 0.1 eV of the edge.", "A density-of-states mass is that of one band with both spins which would hold as many carriers.", "The moments are held in their order, which a real crystal may have lost at 300 K. Another order, even of nearly the same energy, can halve or double a heavy mass.", "Values are capped at 50 mₑ. A heavier mass is only rough, and the interpolation's noise can make it far too light.", "These masses can depend strongly on the U, and with the same U two codes differed by a quarter in one of our tests. Real carriers in such a crystal may hop as small polarons, which are left out.", "In reality an actinide's 5f bands are much changed by spin–orbit coupling and by correlation, which are left out, so the figures for any edge that is made of them are only a rough guide.", "Coordinates of k are in the reciprocal axes of the conventional cell.", "The remaining notes are on the crystal's structure and ground state.", "The ground state's moments on uranium are the spins alone, without the orbital moments that spin–orbit coupling brings. The real moments on uranium, and their order, may be quite different, or they may vanish.", "In our tests on UO₂, CeO₂ and CeF₃, the gap in r²SCAN+U was about 1 to 3 eV too narrow (against the measured gaps in Chen and Kaltsoyannis, J. Phys. Chem. C 126, 11426, 2022; Lukens et al., Chemical Science, 2023; and Itoh et al., Journal of Luminescence, 2009).", "With spin–orbit coupling a gap in r²SCAN+U is usually too narrow, so it needn't be nearer the real one than the gap without.", "r²SCAN+U can choose the wrong magnetic order, or give one to a crystal that really has none."], "caution": "Some of these results are doubtful; see the notes after them.", "values": {"electron_mass_mₑ": "over 50", "electron_masses_by_direction_mₑ": {"along b": 39, "at 13° from [101]": "over 50", "at 25° from [10−1]": "over 50"}, "electron_density_of_states_mass_mₑ": 19, "effective_density_of_conduction_states_at_300_K_per_cm3": 2e+21, "conduction_bottom_at": "near k = (1, 0.25, 0)", "distance_to_the_next_conduction_band_of_its_spin_eV": 0.0, "distance_to_the_conduction_bottom_of_the_other_spin_eV": 0.53, "hole_mass_mₑ": 2.6, "hole_masses_by_direction_mₑ": {"along b": 1.9, "at 17° from [10−1]": 2.4, "at 21° from [101]": 4.7}, "hole_density_of_states_mass_mₑ": 1.4, "effective_density_of_valence_states_at_300_K_per_cm3": 4.3e+19, "valence_top_at": "zone-boundary point k = (0, 0, 0.5)", "distance_to_the_next_valence_band_of_its_spin_eV": 0.17, "distance_to_the_valence_top_of_the_other_spin_eV": 0.53}, "structure": {"cell": {"a": 12.453, "b": 8.569, "c": 6.087, "beta": 90.43}, "sites": [["Tl", "4i", 0.3534, 0, 0.2328], ["U", "2a", 0, 0, 0], ["I", "8j", 0.1258, 0.2591, 0.248], ["F", "4i", 0.1192, 0, 0.7733]], "relaxed_in": "r²SCAN+U (U = 1 eV on uranium)", "starting_structure": "a calculated one from the Alexandria database"}, "ground_state": {"method": "r²SCAN+U", "program": "dft", "energy_above_hull_meV_per_atom": 62, "magnetic_order": "ferromagnetic", "kind_of_order_is_decided_in_this_method": false}, "notes_on_the_results": {"notes": ["Electrons, whose edge lies at a point near k = (1, 0.25, 0): 38.6 mₑ along b, 69 at 13° from [101] and 160 at 25° from [10−1], with a harmonic mean of 65. Their density-of-states mass, that of one band with both spins which would hold as many carriers as all their valleys do, is 18.8 mₑ. At the edge's own wavevector, the next band of its spin lies 0.03 eV higher. Among the states within 0.1 eV of the edge, that vertical distance falls to zero. The other spin's edge lies about 0.53 eV higher.", "HSE06 puts the conduction bottom at zone-boundary point k = (1, 0, 0), so the electrons' masses may differ from these.", "The remaining notes are on the crystal's structure and ground state.", "The magnetic order is undecided, since the lowest states are too close to rank with confidence.", "The gap depends on the order: in r²SCAN+U and on the same k-points, another state, with opposed spins and no net moment, has a gap that is 0.06 eV wider."]}, "run_times": {"this_property": ["r²SCAN+U single point with band energies, 5 runs (9 atoms, 192 k-points, spin-polarised): from 40 s (bands at 1 k-point) to 2.0 min (bands at 320 k-points) on 16 vCPUs (Intel Xeon), summing to 6.9 min.", "BoltzTraP2, band interpolation and Boltzmann transport (9 atoms, 7 bands, 256 irreducible k-points): 3 s on 4 vCPUs (AMD EPYC).", "Together these used 1.8 vCPU-hours."]}}